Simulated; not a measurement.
{"formula": "Mg4PtAu", "space_group": "P4/mmm", "property": "orbital make-up of the electronic states", "method": {"name": "r²SCAN, with Löwdin's projections of the states", "program": "our DFT code", "known_error": "In our tests on 61 crystals, our DFT code and VASP agreed within 0.05 eV on a centre and 1 point on a share nine times in ten, but another choice of orbitals often changes a share by 10 to 60% of itself, and typically moves a centre by 0.1 eV, or by 0.3 for an early metal's d and 0.7 for a metal's p."}, "notes": ["Our DFT code projects the states on free atoms' orbitals, made orthogonal by Löwdin's method, and our own script averages over energy, so counts and shares are approximate.", "A shell's centre is the mean energy of the middle 80% of its filled states, over all its element's atoms, and its marks are the means around their 10% and 90% points. Its count includes its share of the bonds, so a formally empty shell has one too.", "Energies are from the Fermi level, and states are counted down to −12 eV. A shell may have gaps between its marks, so its centre is a mean and needn't be a level. Weight in a distant band can pull a mark far out, and the centre too.", "Densities of states are of both spins, and are converged to about 5%, except beside narrow peaks and in dips. Those at the Fermi level are averaged over about 0.1 eV, so beside a steep edge they take in its tail.", "These states are calculated without spin–orbit coupling, which would split Au 5d and Pt 5d."], "caution": "Some of these results are doubtful; see the notes after them.", "values": {"filled_shells": {"Pt 5d": {"electrons_per_atom": 9.6, "centre_eV": -3.36, "lower_mark_eV": -3.9, "upper_mark_eV": -2.7}, "Au 5d": {"electrons_per_atom": 9.9, "centre_eV": -5.3, "lower_mark_eV": -5.7, "upper_mark_eV": -4.8}}, "states_at_the_fermi_level_per_eV_per_atom": 0.35, "mean_states_per_eV_per_atom_in_ranges_from_the_fermi_level": {"−1.5 to 0 eV": 0.27, "−0.3 to 0 eV": 0.29, "0 to 0.3 eV": 0.43, "0 to 1.5 eV": 0.42}, "shares_at_the_fermi_level_percent": {"Pt 5d": 5, "Au 5d": 1, "the rest": 93}, "states_at_the_fermi_level_per_eV_per_atom_of_its_element": {"Pt 5d": 0.11, "Au 5d": 0.03}}, "structure": {"cell": {"a": 4.445, "c": 6.363}, "sites": [["Mg", "4i", 0, 0.5, 0.2403], ["Pt", "1a", 0, 0, 0], ["Au", "1d", 0.5, 0.5, 0.5]], "relaxed_in": "r²SCAN", "starting_structure": "a calculated one from the Alexandria database"}, "ground_state": {"method": "r²SCAN", "program": "our DFT code", "energy_above_hull_meV_per_atom": 73, "magnetic_order": "none"}, "notes_on_the_results": {"notes": ["Within 1.5 eV of the Fermi level the density of states, per eV and atom and averaged over about 0.1 eV, is highest (0.46) at +0.30 eV. Within 1.5 eV of the Fermi level it is lowest (0.18) at −1.45 eV.", "The rest of the states lies in shells that aren't named, such as most elements' outer s, or in no orbital, as between the atoms. At the Fermi level it is so large that the named shells are a poor description. Most metals' empty p shells aren't projected on, so their neighbours' counts and shares take in part of that weight."]}, "run_times": {"this_property": ["Our DFT code, r²SCAN single point with density of states (6 atoms, 384 k-points, 2,475-point k-mesh for the density of states): 18 s on 4 vCPUs (AMD EPYC)."]}}